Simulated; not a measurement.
{"formula": "UCo3B2", "space_group": "P6/mmm", "property": "plasma frequency and Fermi velocity", "method": {"name": "r²SCAN", "program": "The DFT code and BoltzTraP2 26.3.1", "known_error": "In our tests on 28 metals, its plasma frequencies missed the measured ones by 13% in the median and were mostly too high, most of all in the magnets Fe and FeSn, at 1.7 and 2.6 times the measured."}, "notes": ["BoltzTraP2 interpolated the bands from 252 irreducible k-points. The sums over the Fermi surface are at 300 K, without spin–orbit coupling. The plasma frequency is Drude's, unscreened. All electrons are taken to have one mean free path λ, which isn't calculated. Correlations that make electrons heavier are left out.", "In reality an actinide's 5f bands are much changed by spin–orbit coupling and by correlation, which are left out, so these figures are only a rough guide wherever those bands reach the Fermi level.", "These are the figures of the magnetic order that is given, and can change much with that order.", "The remaining notes are on the crystal's structure and ground state.", "A partly filled 5f shell has several states in r²SCAN, and a calculation can end in one that is up to 0.1 eV per atom above the lowest, with another gap and another ranking of the magnetic orders. In our tests, r²SCAN's volumes for metals with moments on uranium ran from 4% too small to 7% too large.", "DFT can miss strong correlation in the 5f bands of uranium, so the real states at the Fermi level may be quite different.", "r²SCAN can give a metal moments that are too large, or that the real one lacks, and can choose the wrong order."], "caution": "The crystal's structure or ground state is in some doubt; see the notes after the results.", "values": {"plasma_frequency_eV": 3.65, "rms_fermi_velocity_1e5_m_per_s": 3.85, "resistivity_times_mean_free_path_1e-16_ohm_m2": 16.1, "lowest_plasma_frequency_eV": 2.29, "highest_plasma_frequency_eV": 5.43, "resistivity_times_mean_free_path_along_best_axis_1e-16_ohm_m2": 7.74, "resistivity_times_mean_free_path_along_worst_axis_1e-16_ohm_m2": 35.0, "spin_polarisation_of_current_percent": -36}, "structure": {"cell": {"a": 4.954, "c": 3.005}, "sites": [["U", "1a", 0, 0, 0], ["Co", "3g", 0.5, 0, 0.5], ["B", "2c", "1/3", "2/3", 0]], "relaxed_in": "r²SCAN", "starting_structure": "a measured one from the Crystallography Open Database"}, "ground_state": {"method": "r²SCAN", "program": "dft", "energy_above_hull_meV_per_atom": 0, "magnetic_order": "ferromagnetic"}, "notes_on_the_results": {"notes": ["The plasma frequency is 2.29 eV in the ab plane and 5.43 along c, with a root mean square of 3.65.", "The resistivity times λ is 35.0 × 10⁻¹⁶ Ω m² in the ab plane and 7.74 along c, with a harmonic mean of 16.1.", "The mean plasma frequency is 2.06 eV for the majority spin and 3.01 eV for the minority spin, which add in squares. In these sums the two spins have 0.20 and 0.17 states per eV and atom, with root-mean-square velocities of 2.94 and 4.73 × 10⁵ m/s. With one relaxation time, the current's spin polarisation is 36%, in favour of the minority spin.", "The remaining notes are on the crystal's structure and ground state.", "The ground state's moments on uranium are the spins alone, without the orbital moments that spin–orbit coupling brings. The real moments on uranium, and their order, may be quite different, and in many such metals they vanish.", "Spin–orbit coupling takes the ground state's density of states at the Fermi level from 0.40 to 0.65 per eV per atom. So large a change may come from a sharp peak, and is then unreliable."]}, "run_times": {"this_property": ["r²SCAN single point with band energies (6 atoms, 2,304 k-points, bands at 112 k-points, spin-polarised): 50 s on 4 vCPUs (AMD EPYC).", "r²SCAN single point with band energies, 2 runs (6 atoms, 2,304 k-points, spin-polarised): 28 s (bands at 320 k-points) and 29 s (bands at 252 k-points) on 16 vCPUs (AMD EPYC).", "BoltzTraP2, band interpolation and Boltzmann transport, 2 runs (6 atoms): 10 s (15 bands, 112 irreducible k-points) and 11 s (16 bands, 252 irreducible k-points) on 4 vCPUs (Intel Xeon).", "Together these used 20 vCPU-minutes."]}}